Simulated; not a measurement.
{"formula": "KSbTeO6", "space_group": "P312", "property": "electric field gradients and quadrupole couplings", "method": {"name": "r²SCAN", "program": "dft", "known_error": "In our tests on 74 crystals, 83 quadrupole couplings of various elements lay typically 10% from the measured ones, and within 25% four times in five, though small ones can be far off."}, "notes": ["The gradients are for atoms at rest. Vzz is the tensor's principal value of largest size. A coupling is the size of eQVzz/h, for the isotope's tabulated quadrupole moment Q (Stone, IAEA, INDC(NDS)-0833, 2021).", "Spin–orbit coupling is left out, which can move the gradients at and beside Sb and Te. In our tests it moved some heavy elements' by next to nothing, and Bi's in Bi₂Se₃ by over half.", "The remaining notes are on the crystal's structure and ground state.", "The gap in r²SCAN is typically 20 to 30% too narrow, by our tests."], "caution": "Some of these results are doubtful; see the notes after them.", "structure": {"cell": {"a": 5.247, "c": 5.983}, "sites": [["K", "1a", 0, 0, 0], ["Sb", "1d", "1/3", "2/3", 0.5], ["Te", "1f", "2/3", "1/3", 0.5], ["O", "6l", 0.3867, 0.0083, 0.6836]], "relaxed_in": "r²SCAN", "starting_structure": "a guess, made by putting other elements into a known structure and scaling its cell"}, "values": {"sites": {"K": {"Vzz_1e21_V_per_m2": -1.98, "asymmetry": 0.0, "isotope": "39K", "quadrupole_coupling_size_MHz": 2.89, "highest_NQR_line_MHz": 1.44}, "Sb": {"Vzz_1e21_V_per_m2": 5.0, "asymmetry": 0.0, "Vzz_axis": "along c", "isotope": "121Sb", "quadrupole_coupling_size_MHz": 65.7, "highest_NQR_line_MHz": 19.7}, "Te": {"Vzz_1e21_V_per_m2": 3.63, "asymmetry": 0.0}, "O": {"Vzz_1e21_V_per_m2": 11.0, "asymmetry": 0.86, "isotope": "17O", "quadrupole_coupling_size_MHz": 6.81, "highest_NQR_line_MHz": 1.84}}}, "ground_state": {"method": "r²SCAN", "program": "dft", "energy_above_hull_meV_per_atom": 0, "magnetic_order": "none"}, "notes_on_the_results": {"notes": ["By Löwdin's projections, Sb's p orbital along the axis of Vzz holds 0.57 electrons, and the two across it 0.59 each on average. These counts move charge from anions to cations, so they compare only between sites with like neighbours, and to about 0.03 electron. In our tests an imbalance of under 0.2 electron followed the gradient poorly.", "Where the asymmetry is near 1, Vzz's sign and axis say little."]}, "run_times": {"this_property": ["r²SCAN single point with electric field gradients (9 atoms, 7×7×7 k-mesh): 15 s on 4 vCPUs (Intel Xeon).", "r²SCAN single point (9 atoms, 7×7×7 k-mesh): 14 s on 4 vCPUs (AMD EPYC).", "Together these used 1.9 vCPU-minutes."]}}